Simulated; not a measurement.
{"formula": "AgMn(IO3)4", "space_group": "P-1", "property": "band gap", "method": {"name": "HSE06, without phonons or spin–orbit coupling, but for the values that name the coupling", "program": "dft", "known_error": "In our tests on 44 magnetic insulators of 3d metals, HSE06 missed the measured gap, mostly an edge of absorption, by 0.7 eV on average, and was usually too wide."}, "notes": ["Whether the gap is direct is judged in the zone of the magnetic cell, which is twice as large as the crystal's primitive cell and folds its bands.", "Excitations within a partly filled d shell can absorb light far below this gap.", "That is with the moments along c, and is only an estimate, since a magnet's band edges may be other states in the two methods.", "The remaining notes are on the crystal's structure and ground state.", "r²SCAN+rVV10 can choose the wrong magnetic order, or give one to a crystal that really has none."], "structure": {"cell": {"a": 6.995, "b": 7.587, "c": 10.174, "alpha": 89.85, "beta": 103.12, "gamma": 100.5}, "sites": [["Ag", "2i", 0.1072, 0.1464, 0.4188], ["Mn", "2i", 0.4184, 0.0062, 0.7237], ["I", "2i", 0.1542, 0.3146, 0.7522], ["I", "2i", 0.2403, 0.7692, 0.0156], ["I", "2i", 0.2923, 0.2755, 0.1411], ["I", "2i", 0.3515, 0.6599, 0.4917], ["O", "2i", 0.0627, 0.2851, 0.1939], ["O", "2i", 0.1032, 0.7192, 0.238], ["O", "2i", 0.1152, 0.3892, 0.5795], ["O", "2i", 0.1594, 0.0791, 0.7013], ["O", "2i", 0.1832, 0.1528, 0.9809], ["O", "2i", 0.2185, 0.5301, 0.9922], ["O", "2i", 0.2667, 0.8118, 0.6002], ["O", "2i", 0.3343, 0.0753, 0.246], ["O", "2i", 0.3793, 0.831, 0.8865], ["O", "2i", 0.4573, 0.1737, 0.5562], ["O", "2i", 0.4667, 0.7875, 0.1579], ["O", "2i", 0.4743, 0.4312, 0.3734]], "relaxed_in": "r²SCAN+rVV10", "starting_structure": "a measured one from the Crystallography Open Database"}, "values": {"band_gap_eV": 3.24, "gap_type": "direct", "least_direct_gap_eV": 3.24, "band_gap_with_spin_orbit_eV": 3.23}, "ground_state": {"method": "r²SCAN+rVV10", "program": "dft", "energy_above_hull_meV_per_atom": 6, "band_gap_eV": 1.43, "band_gap_with_spin_orbit_eV": 1.43, "magnetic_order": "antiferromagnetic"}, "notes_on_the_results": {"notes": ["The gap with spin–orbit coupling is HSE06's, less the 0.01 eV that the coupling takes from the gap in r²SCAN+rVV10 on this structure."]}, "run_times": {"this_property": ["HSE06 single point with band energies (72 atoms, 8 k-points, bands at 2 k-points, spin-polarised): 58 min on 32 vCPUs (AMD EPYC)."]}}